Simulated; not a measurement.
{"formula": "Na2W2O7", "space_group": "Cmce", "property": "the electronic and static permittivities, Born charges and optical vibrations at Γ", "method": {"name": "the dielectric response, starting from the crystal as relaxed in r²SCAN+rVV10", "program": "our DFT code", "run_in": "r²SCAN+rVV10", "as_run": ["Our DFT code calculated the response to a field by perturbation theory in r²SCAN, and the vibrations at Γ from displacements in r²SCAN+rVV10, for the relaxed crystal."], "by_quantity": ["birefringence: r²SCAN, of the electrons alone, at long wavelengths; in size", "electronic permittivity: r²SCAN", "refractive index: r²SCAN, of the electrons alone, at long wavelengths"], "in_general": "Perturbation theory gives the electronic permittivity and, except in most magnets, the Born charges. Where it can't take the ground state's functional, another stands in. Harmonic vibrations give the ions' part. Against measurements, r²SCAN's electronic permittivity was typically 5% off (HSE06's 2%), at worst 31% high or 66% low, and the top frequency 3%. Across 120 crystals, r²SCAN's static permittivity was typically 4% off below 20, and 21% above. Our DFT code gives the electrons' response and force constants. A repeat uses VASP. Our own scripts take slopes where runs give only forces or Berry phases, impose symmetry and sum rules, find the modes, and apply Gonze and Lee's formulas."}, "notes": ["Our DFT code calculated the response to a field by perturbation theory in r²SCAN, and the vibrations at Γ from displacements in r²SCAN+rVV10, for the relaxed crystal."], "values": {"electronic_permittivity": "3.14 (in r²SCAN)", "static_permittivity": 8.5, "refractive_index": "1.771 (in r²SCAN)", "birefringence": "0.2 (in r²SCAN)", "lowest_optical_vibration_at_Γ_in_cm⁻¹": 33, "highest_vibration_at_Γ_without_the_longitudinal_shift_in_cm⁻¹": 989, "highest_vibration_at_Γ_with_the_longitudinal_shift_in_cm⁻¹": 989}, "structure": {"cell": {"a": 7.198, "b": 11.777, "c": 14.581}, "sites": [["Na", "8d", 0.2525, 0, 0], ["Na", "8f", 0, 0.1711, 0.3431], ["W", "8e", 0.25, 0.4129, 0.25], ["W", "8f", 0, 0.2482, 0.5839], ["O", "8f", 0, 0.1219, 0.0259], ["O", "8f", 0, 0.1256, 0.7822], ["O", "8f", 0, 0.1386, 0.5011], ["O", "16g", 0.201, 0.0059, 0.3396], ["O", "16g", 0.2031, 0.2351, 0.6555]], "relaxed_in": "r²SCAN+rVV10", "starting_structure": "a measured one from the Crystallography Open Database"}, "notes_on_the_results": {"notes": ["Electronic permittivity ε∞, with the ions held: 3.52 along a, 2.81 along b and 3.07 along c, with a mean of 3.14. Well below the gap and above the vibrations, the mean gives a refractive index of 1.771, and the birefringence is 0.200.", "Born charges in e, as means over directions, with their range over an element's sites: Na +1.24 to +1.26, W +3.64 to +5.71, O −2.60 to −1.40.", "Static permittivity, with the ions free and the cell held: 12.4 along a, 5.64 along b and 7.42 along c, with a mean of 8.48. Of the 5.34 that the ions add to the mean, 0.87 comes from the vibration at 259 cm⁻¹ (kinetic energy 89% O), 0.74 from that at 607 cm⁻¹ (97% O) and 0.68 from that at 155 cm⁻¹ (48% O, 29% W and 23% Na). The lowest vibration that adds 0.1 or more is at 77 cm⁻¹ (66% W and 26% O), and adds 0.19. The polar vibrations' mean frequency, weighted by what each adds and taken over inverse squares, is 186 cm⁻¹. That leaves out those under 77 cm⁻¹, which together add only 0.03.", "Optical vibrations at Γ, without the longitudinal shift, run from 33 to 989 cm⁻¹, and number 129. The lowest one's kinetic energy is 75% W and 20% O, and the highest one's 97% O. With the field that a long polar wave brings, the polar vibrations reach 987 cm⁻¹ at most, so the highest frequency is still the 989 of one that isn't polar."]}, "run_times": {"this_calculation": ["Our DFT code, r²SCAN+rVV10 finite-difference Γ-point phonons with their ground state (44 atoms, 16 k-points): 7.1 min on 16 vCPUs (AMD EPYC).", "Our DFT code, r²SCAN DFPT permittivity and Born charges with their ground state (44 atoms, 16 k-points, further k-points of its own for the field's response): 18 s on 16 vCPUs (AMD EPYC).", "Together these used 2.0 vCPU-hours."]}}